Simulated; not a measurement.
{"formula": "C6H4CuN4O2", "space_group": "P2_1/c", "property": "band gap and magnetic moments under pressure", "method": {"name": "r²SCAN+rVV10, from cells of slightly less and more volume with the shape and atoms relaxed, at 0 K", "program": "dft", "known_error": "In our tests of r²SCAN on nine mostly stiff crystals without moments, the gap's dE/d ln V was on average 1.0 eV from the measured one and its dE/dP 7 meV per GPa, though a soft crystal's error per GPa can be many times that, and those tests say nothing of a magnet's slopes."}, "notes": ["The remaining notes are on the crystal's structure and ground state.", "r²SCAN makes azides too stable beside N₂. So an azide can seem stable though the real one would release energy by giving off N₂.", "Without a U, the gap in r²SCAN+rVV10 of a compound with moments on an open d shell can be several times too narrow.", "r²SCAN+rVV10 can choose the wrong magnetic order, or give one to a crystal that really has none."], "caution": "Some of these results are doubtful; see the notes after them.", "values": {"gap_slope_with_pressure_meV_per_GPa": 10.7, "gap_slope_with_log_volume_eV": -0.23, "least_direct_gap_slope_with_log_volume_eV": -0.39, "log_moment_slope_with_log_volume": 0.04, "hydrostatic_bulk_modulus_GPa": 21.6}, "structure": {"cell": {"a": 4.813, "b": 13.8, "c": 11.606, "beta": 114.17}, "sites": [["Cu", "4e", 0.0845, 0.091, 0.4426], ["C", "4e", 0.0078, 0.6581, 0.471], ["C", "4e", 0.1774, 0.0842, 0.1008], ["C", "4e", 0.1903, 0.0675, 0.2203], ["C", "4e", 0.1549, 0.6903, 0.3012], ["C", "4e", 0.1798, 0.7115, 0.4221], ["C", "4e", 0.3845, 0.7092, 0.9986], ["O", "4e", 0.3327, 0.6723, 0.0857], ["O", "4e", 0.4002, 0.1852, 0.5329], ["N", "4e", 0.0296, 0.1204, 0.2686], ["N", "4e", 0.1043, 0.041, 0.6073], ["N", "4e", 0.2089, 0.0791, 0.7095], ["N", "4e", 0.3075, 0.114, 0.8079], ["H", "4e", 0.0223, 0.6738, 0.5646], ["H", "4e", 0.3111, 0.04, 0.0655], ["H", "4e", 0.3338, 0.0117, 0.2814], ["H", "4e", 0.2845, 0.7295, 0.259]], "relaxed_in": "r²SCAN+rVV10", "starting_structure": "a measured one from the Crystallography Open Database"}, "ground_state": {"method": "r²SCAN+rVV10", "program": "dft", "energy_above_hull_meV_per_atom": 313, "band_gap_eV": 1.3, "magnetic_order": "antiferromagnetic", "kind_of_order_is_decided_in_this_method": false}, "notes_on_the_results": {"notes": ["With 2% less and more volume (steps of 0.02 in ln V), and the shape and atoms relaxed, in the same magnetic order, the pressure changes by +0.47 and −0.40 GPa, which is a bulk modulus of 21.6 GPa. Each 1% of volume changes a by 0.32%, b by 0.55% and c by 0.20%, and the angles too.", "The r²SCAN+rVV10 gap changes by +4 meV when squeezed and by −5 meV when stretched, so dE/d ln V is −0.23 eV and dE/dP is 10.7 meV per GPa.", "The least direct gap changes by +8 meV when squeezed and by −8 meV when stretched, so its dE/d ln V is −0.39 eV and its dE/dP is 18.2 meV per GPa.", "The integral of the spin density's size, which is 0.07 μB per atom, changes by −0.08% when squeezed and by +0.08% when stretched, so d ln m/d ln V is 0.04.", "A slope of under 1 eV in the volume is within the method's error, so even its sign is unsure.", "The remaining notes are on the crystal's structure and ground state.", "The magnetic order is undecided, since the lowest states are too close to rank with confidence.", "The gap depends on the order: in r²SCAN+rVV10 and on the same k-points, another state, with a net moment of 1.0 μB per formula unit, has a gap that is 0.06 eV narrower."]}, "run_times": {"this_property": ["r²SCAN+rVV10 relaxation in a fixed cell, 9 runs (68 atoms, 56 k-points, spin-polarised): from 42 s (2 steps) to 6.9 min (8 steps) on 16 vCPUs, summing to 29 min.", "r²SCAN+rVV10 single point with band energies, 3 runs (68 atoms, 56 k-points, spin-polarised): from 87 s to 1.9 min (both of those: bands at 44 k-points) on 16 vCPUs (Intel Xeon), summing to 5.0 min.", "Together these used 9.0 vCPU-hours."]}}